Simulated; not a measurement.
{"formula": "AlAsS4", "space_group": "I222", "property": "electronic permittivity and Born charges", "method": {"name": "HSE06 perturbation theory, with the ions held, on the structure from r²SCAN+rVV10", "program": "dft", "known_error": "In our tests of HSE06 on 19 crystals without moments, the electronic permittivity was typically 2% from the measured one, and at worst 35% too low."}, "notes": ["The indices and the reflectance, at normal incidence, hold well below the gap and above the vibrations, and the polarisability is by Clausius and Mossotti's relation. A single permittivity is a mean over directions, and the single index and the reflectance follow from the mean electronic permittivity. The principal indices are listed lowest first, and the birefringence is their spread.", "Tensors have x along a and y in the plane of a and b, and a Born tensor is that of the atom at its site's listed position, with a row for each direction of the field.", "The structure's stability wasn't tested in HSE06.", "The remaining notes are on the crystal's structure and ground state.", "The gap in r²SCAN+rVV10 is typically 20 to 30% too narrow, by our tests."], "caution": "The crystal's structure or ground state is in some doubt; see the notes after the results.", "structure": {"cell": {"a": 5.825, "b": 5.914, "c": 8.911}, "sites": [["Al", "2a", 0, 0, 0], ["As", "2b", 0.5, 0, 0], ["S", "8k", 0.2383, 0.2923, 0.3714]], "relaxed_in": "r²SCAN+rVV10", "starting_structure": "a guess, made by putting other elements into another crystal's structure, and relaxing or resizing it with learned potentials"}, "values": {"electronic_permittivity": 4.11, "refractive_index": 2.03, "principal_refractive_indices": [1.88, 1.956, 2.231], "birefringence": 0.351, "reflectance_below_the_gap": 0.115, "electronic_polarisability_Å3_per_formula_unit": 18.7, "electronic_permittivity_tensor": [[4.98, 0, 0], [0, 3.53, 0], [0, 0, 3.83]], "born_charges_e": [{"site": "Al", "mean": 2.3, "tensor": [[4.05, 0, 0], [0, 1.3, 0], [0, 0, 1.55]]}, {"site": "As", "mean": 2.49, "tensor": [[3.78, 0, 0], [0, 1.76, 0], [0, 0, 1.93]]}, {"site": "S", "mean": -1.2, "tensor": [[-1.96, 0.02, -0.03], [0.06, -0.77, -0.22], [0.03, -0.3, -0.87]]}]}, "ground_state": {"method": "r²SCAN+rVV10", "program": "dft", "energy_above_hull_meV_per_atom": 101, "magnetic_order": "none"}, "notes_on_the_results": {"notes": ["The remaining notes are on the crystal's structure and ground state.", "Another structure of this formula, one built by analogy with a form of AlPS₄, in space group P-42c, lies 14 meV per atom below the crystal."]}, "run_times": {"this_property": ["HSE06 single point (6 atoms, 3×3×3 k-mesh): 6 s on 16 vCPUs (Intel Xeon).", "HSE06 DFPT permittivity and Born charges with their ground state (6 atoms, 3×3×3 k-mesh, further k-points of its own for the field's response): 26 s on 16 vCPUs (Intel Xeon).", "Together these used 8.5 vCPU-minutes."]}}